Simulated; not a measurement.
{"formula": "KAs4O6Cl", "space_group": "P6/mmm", "property": "electric field gradients and quadrupole couplings", "method": {"name": "r²SCAN+rVV10", "program": "dft", "known_error": "In our tests on 74 crystals, 83 quadrupole couplings of various elements lay typically 10% from the measured ones, and within 25% four times in five, though small ones can be far off."}, "notes": ["The gradients are for atoms at rest. Vzz is the tensor's principal value of largest size. A coupling is the size of eQVzz/h, for the isotope's tabulated quadrupole moment Q (Stone, IAEA, INDC(NDS)-0833, 2021).", "The remaining notes are on the crystal's structure and ground state.", "The gap in r²SCAN+rVV10 is typically 20 to 30% too narrow, by our tests."], "caution": "Some of these results are doubtful; see the notes after them.", "structure": {"cell": {"a": 5.237, "c": 8.738}, "sites": [["K", "1a", 0, 0, 0], ["As", "4h", "1/3", "2/3", 0.2933], ["O", "6i", 0.5, 0, 0.1814], ["Cl", "1b", 0, 0, 0.5]], "relaxed_in": "r²SCAN+rVV10", "starting_structure": "a measured one from the Crystallography Open Database"}, "values": {"sites": {"K": {"Vzz_1e21_V_per_m2": 1.45, "asymmetry": 0.0, "isotope": "39K", "quadrupole_coupling_size_MHz": 2.11, "highest_NQR_line_MHz": 1.06}, "As": {"Vzz_1e21_V_per_m2": -25.6, "asymmetry": 0.0, "isotope": "75As", "quadrupole_coupling_size_MHz": 192, "highest_NQR_line_MHz": 96.1}, "O": {"Vzz_1e21_V_per_m2": 9.83, "asymmetry": 0.88, "isotope": "17O", "quadrupole_coupling_size_MHz": 6.09, "highest_NQR_line_MHz": 1.64}, "Cl": {"Vzz_1e21_V_per_m2": 0.54, "asymmetry": 0.0, "Vzz_axis": "along c", "isotope": "35Cl", "quadrupole_coupling_size_MHz": 1.07, "highest_NQR_line_MHz": 0.536}}}, "ground_state": {"method": "r²SCAN+rVV10", "program": "dft", "energy_above_hull_meV_per_atom": 0, "magnetic_order": "none"}, "notes_on_the_results": {"notes": ["By Löwdin's projections, Cl's p orbital along the axis of Vzz holds 1.90 electrons, and the two across it 1.88 each on average. These counts move charge from anions to cations, so they compare only between sites with like neighbours, and to about 0.03 electron. In our tests an imbalance of under 0.2 electron followed the gradient poorly.", "Where the asymmetry is near 1, Vzz's sign and axis say little."]}, "run_times": {"this_property": ["r²SCAN+rVV10 single point with electric field gradients (12 atoms, 245 k-points): 13 s on 4 vCPUs (AMD EPYC).", "r²SCAN+rVV10 single point (12 atoms, 245 k-points): 16 s on 4 vCPUs (AMD EPYC).", "Together these used 1.9 vCPU-minutes."]}}